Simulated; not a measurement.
{"formula": "PbInPuBr6", "space_group": "P-31c", "property": "effective masses", "method": {"name": "r²SCAN+rVV10 without spin–orbit coupling or phonons, as the bare bands' conductivity masses, averaged over each edge's carriers at 300 K", "program": "The DFT code and BoltzTraP2 26.3.1"}, "notes": ["A carrier's mass is the harmonic mean over directions.", "The distance to the next band is the least at one k-point, among the states within 0.1 eV of the edge.", "The masses are averaged over magnetic domains.", "A density-of-states mass is that of one band with both spins which would hold as many carriers.", "The moments are held in their order, which a real crystal may have lost at 300 K. Another order, even of nearly the same energy, can halve or double a heavy mass.", "Values are capped at 50 mₑ. A heavier mass is only rough, and the interpolation's noise can make it far too light.", "In reality an actinide's 5f bands are much changed by spin–orbit coupling and by correlation, which are left out, so the figures for any edge that is made of them are only a rough guide.", "The remaining notes are on the crystal's structure and ground state.", "A partly filled 5f shell has several states in r²SCAN, and a calculation can end in one that is up to 0.1 eV per atom above the lowest, with another gap and another ranking of the magnetic orders.", "r²SCAN puts the filled 5f levels of plutonium too high and the empty ones too low, so the real gap may be much wider than r²SCAN's, as it was by 1.5 to 2 eV in our tests of three dioxides.", "With spin–orbit coupling a gap in r²SCAN+rVV10 is usually too narrow, so it needn't be nearer the real one than the gap without.", "r²SCAN+rVV10 can choose the wrong magnetic order, or give one to a crystal that really has none."], "caution": "Some of these results are doubtful; see the notes after them.", "values": {"electron_mass_mₑ": "over 50", "electron_masses_by_direction_mₑ": {"in the ab plane": "over 50", "along c": "over 50"}, "electron_density_of_states_mass_mₑ": 16, "effective_density_of_conduction_states_at_300_K_per_cm3": 1.5e+21, "conduction_bottom_at": "M", "distance_to_the_next_conduction_band_of_its_spin_eV": 0.0, "distance_to_the_conduction_bottom_of_the_other_spin_eV": 1.64, "hole_mass_mₑ": "over 50", "hole_masses_by_direction_mₑ": {"in the ab plane": "over 50", "along c": "over 50"}, "hole_density_of_states_mass_mₑ": 20, "effective_density_of_valence_states_at_300_K_per_cm3": 2.2e+21, "valence_top_at": "Γ", "distance_to_the_next_valence_band_of_its_spin_eV": 0.0, "distance_to_the_valence_top_of_the_other_spin_eV": 0.41}, "structure": {"cell": {"a": 7.632, "c": 13.347}, "sites": [["Pb", "2c", "1/3", "2/3", 0.25], ["In", "2b", 0, 0, 0], ["Pu", "2d", "2/3", "1/3", 0.25], ["Br", "12i", 0.0141, 0.3686, 0.6264]], "relaxed_in": "r²SCAN+rVV10", "starting_structure": "a calculated one from the Alexandria database"}, "ground_state": {"method": "r²SCAN+rVV10", "program": "dft", "energy_above_hull_meV_per_atom": 50, "magnetic_order": "ferromagnetic", "kind_of_order_is_decided_in_this_method": false}, "notes_on_the_results": {"notes": ["Electrons, whose edge lies at M: 64 mₑ in the ab plane and 77 along c, with a harmonic mean of 68. Their density-of-states mass, that of one band with both spins which would hold as many carriers as all their valleys do, is 15.6 mₑ. At the edge's own wavevector, the next band of its spin lies 0.02 eV higher. Among the states within 0.1 eV of the edge, that vertical distance falls to zero. The other spin's edge lies about 1.64 eV higher.", "The valence band comes within 0.02 eV of its top at M too.", "Holes, whose edge lies at Γ: 150 mₑ in the ab plane and 170 along c, with a harmonic mean of 160. Their band comes within 0.02 eV of that edge at M, where the gap counts as direct. Their density-of-states mass, that of one band with both spins which would hold as many carriers as all their valleys do, is 19.7 mₑ. Two bands of one spin meet at the edge, to within 5 meV. The other spin's edge lies about 0.41 eV lower.", "HSE06 puts a band edge in another valley, so the masses may differ from these.", "The gap of these bands, 1.09 eV, is well under HSE06's, 2.57, so their edges may be other states than the real ones, or have other shapes.", "The interpolation failed our checks on a uniform k-mesh of 75 points, so these masses are from one of 256, with any finer points near the band edges.", "The remaining notes are on the crystal's structure and ground state.", "The ground state's moments on plutonium are the spins alone, without the orbital moments that spin–orbit coupling brings. The real moments on plutonium, and their order, may be quite different, or they may vanish.", "The magnetic order is undecided, since the lowest states are too close to rank with confidence. The spins lie 7.6 Å or more apart and hardly couple, so they would be paramagnetic at all but the lowest temperatures.", "A distortion to a lower symmetry strains the crystal by up to 0.3% and shifts atoms by up to 0.03 Å, which is averaged out in the structure that is given."], "on_the_method": {"known_error": "We have no test on magnets or on bands as narrow as its electrons' and holes', whose masses depend strongly on the functional, and whose real carriers often hop as small polarons."}}, "run_times": {"this_property": ["r²SCAN+rVV10 single point with band energies, 13 runs (18 atoms, 60 k-points, spin-polarised): from 78 s (bands at 34 k-points) to 7.9 min (bands at 320 k-points) on 16 vCPUs, summing to 52 min.", "BoltzTraP2, band interpolation and Boltzmann transport (18 atoms, 13 bands, 338 irreducible k-points): 11 s on 4 vCPUs (AMD EPYC).", "BoltzTraP2, band interpolation and Boltzmann transport (18 atoms, 13 bands, 963 irreducible k-points): 42 s on 32 vCPUs (AMD EPYC).", "Together these used 14 vCPU-hours."]}}